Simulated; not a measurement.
{"formula": "Fe4Pt", "space_group": "I4/m", "property": "surface energy and work function", "of": {"face": "(1 0 0)", "termination": "Fe, with Fe at 0.56 Å and Pt at 1.25 Å beneath it as cut"}, "method": {"name": "r²SCAN on a slab", "program": "dft", "known_error": "In our r²SCAN tests on four faces of Fe and Ni, work functions were 0.25 to 1.0 eV too low, and Fe's mean surface energy matched measurement; other magnets' are untested."}, "notes": ["The slab was started in the crystal's magnetic order, and no other was tried at the face.", "The surface stress is rough: in our test on one face of a metal, it went from 0.8 to 1.9 N/m with the mesh and the thickness.", "The moments are sizes, for each element's outermost atoms, however deep those lie. Each is within a sphere whose radius is about 0.4 of its atom's shortest bond, so a change in that bond at the face changes the value by that alone.", "The cut breaks 31.4 Fe–Pt (2.60 to 2.89 Å) and 20.9 Fe–Fe (2.52 Å) bonds per nm², for the two new faces together.", "The slab is bare and stoichiometric. A learned potential (PET-OMat) chose its cut and starting positions, from which r²SCAN relaxed it. A reconstruction may have been missed, and no other thickness was tried.", "The values leave out spin–orbit coupling.", "The remaining notes are on the crystal's structure and ground state.", "r²SCAN puts the magnetic metals Cr, Fe and Co too low in energy beside many of their compounds, so one that has been made can seem unstable, most of all where that element is among its competing phases.", "r²SCAN can give a metal moments that are too large, or that the real one lacks, and can choose the wrong order."], "values": {"surface_energy_J_per_m2": 2.23, "work_function_eV": 4.24, "tensile_surface_stress_averaged_over_directions_N_per_m": 2.8, "outer_atoms_move_out_from_slab_middle_A": {"Fe": -0.14}, "moment_within_spheres_of_topmost_atoms_μB": {"Fe": 3.13, "Pt": 0.45}, "their_moment_within_spheres_in_the_crystal_μB": {"Fe": 2.96, "Pt": 0.55}}, "structure": {"cell": {"a": 6.597, "c": 2.901}, "sites": [["Fe", "8h", 0.1899, 0.3944, 0], ["Pt", "2a", 0, 0, 0]], "relaxed_in": "r²SCAN", "starting_structure": "a calculated one from the Alexandria database", "slab": {"atoms": 20, "thickness_A": 13.2, "surface_cell": {"a": 2.9, "b": 6.6, "gamma": 90.0}}}, "ground_state": {"method": "r²SCAN", "program": "dft", "energy_above_hull_meV_per_atom": 5, "magnetic_order": "ferromagnetic"}, "run_times": {"this_property": ["The learned potential PET-OMat, first guess at the structure, which DFT may not use (5 atoms): 7 s on 4 vCPUs (AMD EPYC).", "The learned potential PET-OMat, screening and relaxations of candidate slabs, 3 runs (at most 96 atoms): from 27 s (1 face) to 2.1 min (15 faces) on 16 vCPUs (AMD EPYC), summing to 3.0 min.", "r²SCAN relaxation in a fixed cell, 4 runs (spin-polarised, cell with vacuum): from 50 s (20 atoms, 78 k-points, 4 steps) to 80 s (20 atoms, 64 k-points, 5 steps) on 16 vCPUs (AMD EPYC), summing to 4.5 min.", "r²SCAN single point, 7 runs (spin-polarised): from 45 s (5 atoms, 3,420 k-points) to 94 s (20 atoms, 144 k-points, cell with vacuum) on 16 vCPUs (AMD EPYC), summing to 7.8 min.", "Together these used 4.1 vCPU-hours.", "These runs were for 4 cuts of its faces together."]}}